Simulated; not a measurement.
{"formula": "Cs2NaMnF6", "space_group": "C2/m", "property": "lattice thermal conductivity", "of": {"temperature_K": 300}, "method": {"name": "the phonons' Boltzmann equation with three-phonon, four-phonon and isotope scattering but none by spins, and wave-like tunnelling between branches, on forces from r²SCAN+U", "program": "The DFT code, phono3py 4.13 and FourPhonon 1.3, with our own scripts for the force constants", "known_error": "In our test of r²SCAN near 300 K on 7 crystals with such strongly damped phonons, it was typically a factor of 1.4 from the measured value, and mostly too low. None of those was a metal or a magnet, or held hydrogen."}, "notes": ["The crystal is taken as perfectly ordered, and any mixing of its elements on one kind of site, as in a solid solution, would usually lower the conductivity, and greatly if their masses differ widely.", "The conductivity is a mean over directions, for the perfect lattice as it is at 0 K, whether or not that survives to this temperature.", "The force constants were fitted to the forces in 70 randomly displaced supercells, with Born charges found by perturbation theory with PBEsol+U, on the crystal as relaxed in that, with a U of 3.9 eV on Mn.", "The forces are those of the ferromagnetic state that was calculated, at 0 K. Heat that the spins carry is left out, and so is their scattering of phonons. That scattering would lower the lattice's part, above all where the spins are disordered. In our test at 300 K, MnF₂, MnO and MnTe, and NiO and Fe₂O₃ with a U, came out at 0.7 to 1.4 times their measured conductivities, but Cr₂O₃ at 3.4 times.", "The strongest bonds set the cubic forces' share, which says little of a loosely held atom.", "The carriers' medians are weighted by the heat that each mode carries, and that of the free path needn't be the product of the other two. These medians follow whichever modes still carry the heat, so more scattering can raise them.", "Branches are counted from the lowest at each wavevector.", "The phonons' mesh has 350 wavevectors, and a listed mode's share of the heat is that of all its equivalent wavevectors together. The modes nearest Γ also stand for the longer waves that the mesh misses, so their shares, and those of the lowest frequencies, depend on the mesh.", "Tunnelling between branches is in the conductivity, and is left out of the shares of the heat and of the medians.", "An element's sites are numbered in the order in which the structure lists them.", "The heat capacity and the diffusivity too are the vibrations' alone.", "Wavevectors q are in the reciprocal axes of the conventional cell.", "The remaining notes are on the crystal's structure and ground state.", "In our tests on five chlorides and bromides, the gap in r²SCAN with a U was up to 1.5 eV too narrow. We have tested no fluoride, whose gap may be several eV too narrow.", "r²SCAN+U can choose the wrong magnetic order, or give one to a crystal that really has none.", "With a U, an order of the d orbitals can distort a crystal far more than it really does."], "caution": "Some of these results are doubtful; see the notes after them.", "values": {"conductivity_W_per_m_K": 1.0, "conductivity_by_axis_W_per_m_K": {"a": 1.1, "b": 1.1, "c": 0.96}, "isotopically_pure_conductivity_W_per_m_K": 1.0, "conductivity_in_100_nm_grains_W_per_m_K": 0.88, "conductivity_by_axis_within_one_100_nm_grain_W_per_m_K": {"a": 0.91, "b": 0.9, "c": 0.84}, "frequency_below_which_heat_is_carried_in_100_nm_grains_cm-1": {"50%": 39, "90%": 122}, "percent_of_heat_by_the_lowest_three_branches_in_100_nm_grains": 70, "lattice_thermal_diffusivity_mm2_per_s": 0.47, "isochoric_heat_capacity_MJ_per_m3_K": 2.15, "heat_carriers": {"median_free_path_nm": 13, "median_speed_km_per_s": 1.9, "median_lifetime_ps": 6.7, "percent_of_heat_capacity_that_carries_half_the_heat": 0.64}, "frequency_below_which_heat_is_carried_cm-1": {"50%": 36, "90%": 102}, "percent_of_heat_by_frequency_cm-1": {"0 to 25": 26, "25 to 50": 49, "50 to 75": 11, "75 to 100": 3, "100 to 125": 2, "125 to 150": 0, "150 to 175": 0, "175 to 200": 1, "200 to 225": 1, "225 to 250": 1, "over 250": 5}, "percent_of_heat_by_branch": {"1": 21, "2": 25, "3": 28, "4": 3, "5": 4, "6": 1, "7 to 60": 18}, "modes_that_carry_the_most_heat": [{"branch": 3, "at": "q = (0, 1/7, 0)", "equivalent_wavevectors": 2, "frequency_cm-1": 29, "speed_km_per_s": 3.5, "lifetime_ps": 16, "percent_of_heat": 3.7}, {"branch": 3, "at": "q = (0, 0, 1/5)", "equivalent_wavevectors": 2, "frequency_cm-1": 25, "speed_km_per_s": 3.6, "lifetime_ps": 19, "percent_of_heat": 3.5}, {"branch": 3, "at": "q = (1/5, 1/7, 0)", "equivalent_wavevectors": 4, "frequency_cm-1": 36, "speed_km_per_s": 3.3, "lifetime_ps": 11, "percent_of_heat": 3.5}, {"branch": 3, "at": "q = (1/5, 0, 0)", "equivalent_wavevectors": 2, "frequency_cm-1": 25, "speed_km_per_s": 3.7, "lifetime_ps": 17, "percent_of_heat": 3.3}, {"branch": 3, "at": "q = (0, 1/7, 1/5)", "equivalent_wavevectors": 4, "frequency_cm-1": 36, "speed_km_per_s": 3.3, "lifetime_ps": 9.5, "percent_of_heat": 3.0}, {"branch": 3, "at": "q = (1/5, 1/7, −1/5)", "equivalent_wavevectors": 4, "frequency_cm-1": 40, "speed_km_per_s": 3.3, "lifetime_ps": 8.5, "percent_of_heat": 2.6}, {"branch": 2, "at": "q = (0, 1/7, 1/5)", "equivalent_wavevectors": 4, "frequency_cm-1": 22, "speed_km_per_s": 2.1, "lifetime_ps": 15, "percent_of_heat": 1.9}, {"branch": 3, "at": "q = (1/5, 0, −1/5)", "equivalent_wavevectors": 2, "frequency_cm-1": 27, "speed_km_per_s": 3.5, "lifetime_ps": 9.7, "percent_of_heat": 1.7}], "heat_capacity_weighted_anharmonic_linewidth_percent_of_frequency": 5.4, "cubic_forces_at_classical_thermal_displacements_percent_of_harmonic": 24, "four_phonon_percent_of_heat_carrying_phonons_scattering": 12, "tunnelling_percent_of_conductivity": 23}, "structure": {"cell": {"a": 11.012, "b": 6.161, "c": 10.757, "beta": 109.4}, "sites": [["Cs", "4i", 0.1358, 0, 0.383], ["Cs", "4i", 0.2778, 0, 0.8484], ["Na", "4i", 0.4114, 0, 0.2107], ["Mn", "2a", 0, 0, 0], ["Mn", "2d", 0, 0.5, 0.5], ["F", "4i", 0.1986, 0, 0.112], ["F", "4i", 0.3894, 0, 0.6253], ["F", "8j", 0.032, 0.2166, 0.8921], ["F", "8j", 0.1021, 0.2878, 0.6116]], "relaxed_in": "r²SCAN+U (U = 1.7 eV on Mn)", "starting_structure": "a calculated one from the Materials Project"}, "ground_state": {"method": "r²SCAN+U", "program": "dft", "energy_above_hull_meV_per_atom": 0, "magnetic_order": "ferromagnetic", "kind_of_order_is_decided_in_this_method": false}, "notes_on_the_results": {"notes": ["The conductivity would be 12% higher without four-phonon scattering, and unchanged in the relaxation-time approximation.", "Our own correction for the longest sound waves, which phono3py's mesh samples poorly, gives 12% of the conductivity.", "The grains' walls are taken to scatter every phonon. The conductivity in grains includes 0.24 W/(m K) of tunnelling, which was calculated again with the walls' scattering added to the modes' widths. The values by axis within one grain include tunnelling.", "Tunnelling isn't calculated again for the mean values without four-phonon scattering and with one isotope of each element, but is held at 0.24 W/(m K).", "By the fitted force constants, the lowest optical mode at Γ is 53 cm⁻¹, moving the atoms mostly along b, with 76% of its kinetic energy on Cs (61% on Cs2 and 15% on Cs1) and 21% on F (16% on F3); and the lowest mode of the waves that double the cell, at q = (0, 0, 1/2), is 30 cm⁻¹, moving the atoms mostly along b, with 59% of its kinetic energy on Cs (54% on Cs2), 23% on F (14% on F3) and 10% on Mn (10% on Mn1). Under 40 cm⁻¹ the fit can be off by tens of cm⁻¹, and can hide a weak instability. A mode can be low because its atoms are heavy, so these shares needn't show which atom is held most loosely.", "At 300 K its phonons are strongly damped. Heat then also shifts their frequencies, which is left out, and can change the value by a third or more.", "A separate calculation of its harmonic spectrum, by frozen waves, found no imaginary mode at its own wavevectors.", "The remaining notes are on the crystal's structure and ground state.", "The crystal's relaxation began in space group R-3m with 20 atoms in the primitive cell, and didn't keep that symmetry.", "The magnetic order is undecided, since the lowest states are too close to rank with confidence."]}, "run_times": {"this_property": ["Drawing of randomly displaced supercells: 2 s on 4 vCPUs (Intel Xeon).", "r²SCAN+U single point, 74 runs (spin-polarised): from 20 s (60 atoms, 6 k-points) to 2.8 min (100 atoms, 18 k-points) on 16 vCPUs (AMD EPYC), summing to 60 min.", "PBEsol+U single point, 4 runs (20 atoms, spin-polarised): from 10 s (18 k-points, light settings) to 18 s (30 k-points) on 4 vCPUs (AMD EPYC), summing to 54 s.", "PBEsol+U single point (20 atoms, 108 k-points, spin-polarised): 17 s on 16 vCPUs (AMD EPYC).", "PBEsol+U search for the lowest filling of the orbitals, 2 runs (20 atoms, 15 k-points, spin-polarised, light settings): 11 to 31 s each on 4 vCPUs (AMD EPYC).", "PBEsol+U relaxation (20 atoms, 30 k-points, spin-polarised, 6 steps): 13 s on 16 vCPUs (AMD EPYC).", "PBEsol+U single point with band energies, 2 runs (20 atoms, 108 k-points, spin-polarised): 23 s (bands at 78 k-points) and 25 s (bands at 44 k-points) on 16 vCPUs (AMD EPYC).", "PBEsol+U DFPT permittivity and Born charges with their ground state (20 atoms, 64 k-points, further k-points of its own for the field's response, spin-polarised): 55 s on 16 vCPUs (AMD EPYC).", "phono3py and FourPhonon, phonon Boltzmann transport with three-phonon scattering and randomly sampled four-phonon processes, after a fit of force constants to given forces (20 atoms, 350 three-phonon q-points): 6.5 min on 16 vCPUs (Intel Xeon).", "Together these used 18 vCPU-hours."]}}